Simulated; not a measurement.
{"formula": "CuNiPt2O6", "space_group": "Cmmm", "property": "band gap", "method": {"name": "HSE06, without phonons or spin–orbit coupling, but for the values that name the coupling", "program": "dft", "known_error": "In our tests on nine magnetic oxides of copper, HSE06's gap was always wider than the measured one, by 1.4 eV on average."}, "notes": ["Whether the gap is direct is judged in the zone of the magnetic cell, which is twice as large as the crystal's primitive cell and folds its bands.", "If this gap lies between the filled and the empty d levels of Ni, HSE06 may overstate it, since in pyrite it sets such levels over 1 eV farther apart than GW does (Zhang and Jiang, 2021, Front. Chem. 9, 747972).", "That is with the moments along c, and is only an estimate, since a magnet's band edges may be other states in the two methods.", "The remaining notes are on the crystal's structure and ground state.", "r²SCAN binds monovalent Cu in oxides too weakly against divalent Cu and the metal, by about 0.1 eV for each Cu atom in our test against measurement. So it makes Cu₂O unstable against CuO and Cu, though the real one is stable.", "r²SCAN+U can choose the wrong magnetic order, or give one to a crystal that really has none."], "structure": {"cell": {"a": 6.961, "b": 9.735, "c": 3.11}, "sites": [["Cu", "2a", 0, 0, 0], ["Ni", "2b", 0.5, 0, 0], ["Pt", "4f", 0.25, 0.25, 0.5], ["O", "4j", 0, 0.1416, 0.5], ["O", "8p", 0.194, 0.3733, 0]], "relaxed_in": "r²SCAN+U (U = 2.4 eV on Ni)", "starting_structure": "a calculated one from the Open Quantum Materials Database"}, "values": {"band_gap_eV": 2.22, "gap_type": "indirect", "least_direct_gap_eV": 2.25, "band_gap_with_spin_orbit_eV": 2.24, "sizes_of_the_largest_moments_within_atomic_spheres_μB": {"Cu": 0.78, "O": 0.11}}, "ground_state": {"method": "r²SCAN+U", "program": "dft", "energy_above_hull_meV_per_atom": 46, "band_gap_eV": 0.29, "band_gap_with_spin_orbit_eV": 0.31, "magnetic_order": "antiferromagnetic"}, "notes_on_the_results": {"notes": ["The gap with spin–orbit coupling is HSE06's, plus the 0.02 eV that the coupling adds to the gap in r²SCAN+U on this structure.", "The coupling changes the ground state's gap by at most a third, and on average narrows its direct gaps by under a third of the least one, so the bands are taken not to be inverted by it."]}, "run_times": {"this_property": ["HSE06 single point with band energies, 3 runs (20 atoms, 40 k-points, spin-polarised): from 60 s (bands at 4 k-points) to 95 s (bands at 5 k-points) on 16 vCPUs (AMD EPYC), summing to 3.8 min."]}}